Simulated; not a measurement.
{"formula": "HfO2", "space_group": "Pca2_1", "property": "point defect", "of": {"defect": "interstitial H"}, "method": {"name": "HSE06 supercell at one k-point, with the atoms relaxed from where r²SCAN left them after a search in PBEsol, and corrected for its size, with r²SCAN's changes of energy in a larger supercell of 192 atoms", "program": "VASP 6.6.1, with our DFT code for the band gap and the permittivities, and pydefect 0.10.1 for the correction", "known_error": "Hydrogen's levels were 0.09 eV from measured ones on average in eight semiconductors, though in wide gaps it came out deep where a shallow state is also seen; those tests had no larger supercell and no relaxation in the hybrid."}, "notes": ["Charges from +1 to −1 were calculated, in a supercell of 96 atoms whose images lie 10.5 Å apart. There, at one mean-value k-point, away from Γ, VASP relaxed 19 defect structures with PBEsol, and then, with r²SCAN, the best at each charge that the defect held. A relaxation stops, often at its first step in the second functional, once it is predicted to gain under 4 meV more in the first or 8 meV in the second, and that gain is counted. One that runs out of steps may have up to 50 meV left. The size correction (after Kumagai and Oba) uses a static permittivity of 19 to 24 by axis.", "Only its likeliest places were calculated, so a lower one may have been missed. Only the nearest neighbours are listed, so longer bonds may be left out.", "The remaining notes are on the crystal's structure and ground state.", "The gap in r²SCAN is typically 20 to 30% too narrow, by our tests."], "caution": "Some of these results are doubtful; see the notes after them.", "values": {"host_band_gap_eV": 6.08, "stable_charges": [1, -1], "transition_levels": [{"charges": "+1/-1", "above_valence_band_eV": 4.02, "below_conduction_band_eV": 2.07}]}, "structure": {"cell": {"a": 5.247, "b": 5.031, "c": 5.06}, "sites": [["Hf", "4a", 0.0325, 0.233, 0], ["O", "4a", 0.133, 0.43, 0.3602], ["O", "4a", 0.2321, 0.9611, 0.7499]], "relaxed_in": "r²SCAN", "starting_structure": "a calculated one from the Materials Project"}, "ground_state": {"method": "r²SCAN", "program": "our DFT code", "energy_above_hull_meV_per_atom": 20, "magnetic_order": "none"}, "notes_on_the_results": {"notes": ["VASP then relaxed the perfect cell and three of the defect's structures in HSE06, on the same lattice. The perfect cell's atoms moved by up to 0.01 Å, which gained 0.02 eV, and the defect's structures were given the same moves beforehand. The valence-band top is the perfect cell's highest level, moved by r²SCAN's step from its k-point to the true top, and the gap of 6.1 eV is HSE06's by our DFT code. These values leave out spin–orbit coupling, which narrows the ground state's gap by 0.05 eV.", "With r²SCAN, VASP also relaxed the states that are stable or nearly so in a larger supercell, of 192 atoms whose images lie 14.3 Å apart, and corrected them likewise. That changed their energies by +0.02 eV at +1, 0.00 eV at 0 and +0.04 eV at −1. HSE06 wasn't run in that cell, and its energies at those charges are given the same changes.", "As the Fermi level rises through the gap, the defect's charge goes from +1 to −1. (+1/−1) lies 4.02 eV above the valence-band top and 2.07 eV below the conduction-band bottom. It takes more than one electron at once (negative U), and there the charge 0 lies 1.41 eV higher.", "Counting from the valence-band top, the study from r²SCAN's energies, in the same gap, has (+1/−1) at 3.90 eV.", "At a charge of +1, it has 1 O at 0.97 Å. At a charge of −1, it has 2 Hf at 1.95 to 1.99 Å and 5 O at 2.11 to 2.34 Å.", "The defect's own relaxation in HSE06 gained 0.01 eV at +1, 0.02 eV at 0 and 0.02 eV at −1.", "From H₂ gas at 1000 K and 1 bar, whatever else that would form, H⁺ costs −1.89 eV with the Fermi level at the valence-band top.", "HSE06 often makes so wide a gap too narrow, by a few tenths of an eV or, in the widest, by over 2 eV, so levels may lie further from one edge or both than is given, and one just inside the true gap may be missed.", "The remaining notes are on the crystal's structure and ground state.", "The crystal lies 20 meV per atom above another structure of this formula, a measured one (COD 1528988) in space group P2_1/c."]}, "run_times": {"this_property": ["Our DFT code, r²SCAN single point (12 atoms, 96 k-points): 13 s on 4 vCPUs (AMD EPYC).", "Our DFT code, HSE06 single point with band energies (12 atoms, 36 k-points, bands at 10 k-points): 60 s on 16 vCPUs (AMD EPYC).", "Our DFT code, r²SCAN single point with band energies (12 atoms, 128 k-points, bands at 4 k-points): 17 s on 4 vCPUs (AMD EPYC).", "Our DFT code, r²SCAN DFPT Γ-point phonons, permittivity and Born charges with their ground state (12 atoms, 96 k-points, further k-points of its own for the field's response): 32 s on 16 vCPUs (AMD EPYC).", "pydefect, finite-size charge corrections, 22 runs: 1 to 3 s each on 4 vCPUs, summing to 44 s.", "Its runs, timed or not, include those on the perfect crystal, and the semilocal search for the defect's structures."]}}